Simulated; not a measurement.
{"material": "amorphous Al₃₉Si₃₁Hf₂₁Zr₉ oxide", "nominal_atomic_percent": {"Al": 13.9, "Hf": 7.49, "O": 64.35, "Si": 11.05, "Zr": 3.21}, "how_its_cells_were_made": "The learned potential PET-MAD-S 1.6 cooled 6 melts of about 100 atoms (starting temperature 3900 to 4500 K) at 86 to 99 K/ps, with its pressure corrected to DFT's, to 45% of their starting temperature, and then to 300 K in a few ps. VASP, in r²SCAN+rVV10 without spin, then relaxed each glass's atoms and volume at 0 K. Springs kept the hot anions from pairing. So fast a quench leaves more disorder than a real glass has, and the composition may really crystallise or unmix.", "cell": "Number 2 of 6. One cell's values scatter about the glass's.", "atoms_in_the_cell": {"Al": 14, "Hf": 7, "O": 63, "Si": 11, "Zr": 3}, "structure": {"method": "A learned potential's quench, last relaxed in r²SCAN+rVV10 by our DFT code.", "cubic_cell_side_angstrom": 10.681, "positions_angstrom": {"Al": [[1.67, 1.88, 7.68], [8.06, 4.02, 5.15], [0.04, 5.93, 9.9], [0.67, 9.97, 9.49], [0.15, 4.38, 7.32], [0.62, 8.54, 6.56], [4.05, 8.01, 5.78], [7.01, 10.05, 1.53], [7.48, 1.14, 6.31], [2.97, 9.21, 1.35], [3.21, 10.66, 9.38], [5.85, 3.75, 1.95], [9.01, 4.38, 1.68], [1.65, 1.21, 2.11]], "Hf": [[4.81, 1.1, 2.81], [6.06, 1.15, 9.38], [9.08, 7.12, 4.02], [8.49, 1.86, 3.14], [8.73, 8.64, 9.03], [5.05, 3.58, 7.25], [2.51, 2.85, 5.01]], "O": [[8.12, 5.86, 5.09], [1.38, 4.66, 6.05], [7.24, 4.1, 0.86], [2.1, 8.11, 2.39], [4.74, 10.22, 8.73], [6.8, 10.35, 5.69], [0.64, 3.1, 8.48], [5.96, 7.97, 9.49], [4.0, 1.58, 4.43], [8.12, 7.69, 7.48], [6.22, 1.77, 7.42], [6.48, 2.29, 2.66], [1.87, 0.25, 8.32], [10.11, 8.44, 2.42], [1.76, 2.21, 0.63], [5.15, 8.24, 7.08], [10.02, 5.67, 8.25], [1.57, 2.21, 3.47], [5.35, 4.98, 3.06], [4.4, 3.95, 5.36], [7.62, 8.42, 4.09], [7.61, 2.3, 5.01], [7.62, 8.57, 0.96], [0.41, 10.0, 5.74], [10.42, 0.76, 9.62], [3.88, 1.5, 9.95], [9.51, 2.58, 1.51], [0.54, 10.66, 1.77], [0.38, 6.29, 3.22], [3.18, 4.13, 10.28], [8.11, 2.45, 9.66], [3.82, 6.61, 10.27], [3.88, 6.47, 4.91], [10.02, 9.3, 10.64], [4.87, 8.89, 4.54], [2.69, 4.68, 3.76], [8.62, 0.02, 1.91], [7.37, 5.06, 9.03], [1.63, 5.77, 9.02], [6.72, 4.39, 6.48], [9.99, 4.6, 0.16], [6.23, 6.46, 0.77], [0.9, 1.83, 6.09], [2.25, 9.6, 10.4], [9.83, 0.99, 4.23], [0.64, 6.92, 0.54], [6.26, 10.34, 3.09], [5.69, 3.18, 9.55], [10.54, 7.27, 5.53], [9.34, 4.1, 6.43], [8.75, 6.95, 10.17], [4.6, 8.64, 1.01], [4.12, 5.14, 8.07], [2.28, 7.92, 6.14], [9.15, 0.85, 6.79], [3.17, 0.19, 2.0], [8.69, 3.92, 3.41], [8.55, 6.19, 2.04], [3.21, 2.5, 7.11], [4.32, 2.8, 1.51], [0.0, 8.78, 8.25], [6.16, 0.47, 0.54], [7.15, 9.98, 8.59]], "Si": [[6.39, 9.41, 4.49], [7.79, 6.98, 0.82], [7.17, 3.78, 9.92], [3.16, 5.45, 9.33], [10.36, 0.73, 5.72], [5.1, 7.42, 0.08], [4.24, 5.06, 4.19], [0.71, 7.38, 2.03], [5.79, 9.03, 8.29], [9.93, 9.81, 1.51], [3.27, 2.7, 0.24]], "Zr": [[10.17, 2.51, 10.24], [1.67, 6.23, 4.9], [8.17, 5.7, 7.31]]}}, "density": {"method": "The volume that VASP's r²SCAN+rVV10 gave after the learned potential's quench.", "known_error": "It was 4% from the measured density (root mean square) in 45 oxide glasses and dense films.", "g_per_cm3": 4.39}, "thermal_conductivity": {"method": "Calculated by the harmonic theory of Allen and Feldman, in r²SCAN+rVV10 without spin, by our plane-wave PAW DFT code. That relaxed the cell's atoms again at its volume, to 0.003 eV/Å, and found its force constants by perturbation theory, at 500 eV and Γ. They were interpolated to 4×4×4 wavevectors, with the long-ranged forces of the Born charges. A mode's diffusivity sums its couplings to the others by the heat flux, and we gave that sum's delta function a Gaussian's standard deviation of 1.4 meV, which is four spacings of the lower half of the modes. The modes have Bose–Einstein statistics, and the structure is frozen at every temperature. Anharmonicity, the long free paths of sound waves, any electrons' heat and a film's interfaces are left out.", "known_error": "It usually reads low, and it failed its check on films. For about 55 bulk oxide glasses at room temperature, it gave a median 0.8 of the measured value, and 0.65 to 1.1 for eight in ten. About a quarter of those were measured as diffusivities, which we multiplied by our own heat capacities. For 19 oxide and nitride films the median was 0.8 too, but that range was 0.5 to 1.6, and it predicted the changes between one laboratory's films no better than assuming none. In–Zn and In–Ga–Zn oxides read 0.45 to 0.75, and no oxide of Hf or Zr could be checked. Other temperatures are nearly unchecked, and the cold values can be much lower still, as Si₃N₄'s was at 100 K.", "at_300_k_w_per_m_k": 0.847, "along_x_y_and_z_at_300_k_w_per_m_k": [0.844, 0.879, 0.818], "by_temperature_w_per_m_k": {"100 K": 0.384, "150 K": 0.555, "200 K": 0.682, "250 K": 0.776, "300 K": 0.847, "400 K": 0.94, "500 K": 0.996, "600 K": 1.03}}, "dielectric_response": {"method": "Perturbation theory in r²SCAN+rVV10 by our DFT code, on a shifted 2×2×2 mesh, with the ions' part from the harmonic modes at Γ. One soft mode can dominate that part in a cell.", "known_error": "These weren't themselves checked against measurements. In 356 oxide cells both constants were a median 2% above those of a method in VASP, whose static constant erred by about 25% against measured oxides. That one was 1.6 to 1.8 times too high for five of nine films with much La or Zr, and only 0.4 to 0.6 of the four highest measured constants, those of Nb₂O₅, SrTa₂O₆, LaLuO₃ and a bismuth borate.", "electronic_dielectric_constant": 3.03, "static_dielectric_constant": 9.06, "mean_born_charges_e": {"Al": 2.86, "Hf": 4.61, "O": -1.95, "Si": 3.33, "Zr": 4.52}}, "run_times": ["r²SCAN+rVV10 relaxation, perturbation theory with a field and Allen–Feldman sums in our DFT code (98 atoms): 489 s on 16 vCPUs (AMD EPYC)."]}